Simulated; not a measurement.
{"formula": "Zn2GaO2N", "space_group": "Cmc2_1", "property": "effective masses", "method": {"name": "r²SCAN without spin–orbit coupling or phonons, as the bare bands' conductivity masses, averaged over each edge's carriers at 300 K", "program": "The DFT code and BoltzTraP2 26.3.1"}, "notes": ["A carrier's mass is the harmonic mean over directions.", "The distance to the next band is the least at one k-point, among the states within 0.1 eV of the edge.", "The remaining notes are on the crystal's structure and ground state.", "The gap of an oxide of Zn, Cd, In or tetravalent Sn in r²SCAN is often half the real one."], "caution": "Some of these results are doubtful; see the notes after them.", "values": {"electron_mass_mₑ": 0.2, "electron_masses_by_direction_mₑ": {"along c": 0.19, "along b": 0.2, "along a": 0.2}, "electron_density_of_states_mass_mₑ": 0.19, "effective_density_of_conduction_states_at_300_K_per_cm3": 2.1e+18, "conduction_bottom_at": "Γ", "distance_to_the_next_conduction_band_eV": 3.81, "hole_mass_mₑ": 1.9, "hole_masses_by_direction_mₑ": {"along b": 1.4, "along c": 2.0, "along a": 2.7}, "hole_density_of_states_mass_mₑ": 2.5, "effective_density_of_valence_states_at_300_K_per_cm3": 9.8e+19, "valence_top_at": "Γ", "distance_to_the_next_valence_band_eV": 0.0}, "structure": {"cell": {"a": 9.607, "b": 5.591, "c": 5.229}, "sites": [["Zn", "8b", 0.1614, 0.1707, 0], ["Ga", "4a", 0, 0.3443, 0.494], ["O", "8b", 0.1602, 0.1729, 0.6117], ["N", "4a", 0, 0.3433, 0.133]], "relaxed_in": "r²SCAN", "starting_structure": "a calculated one from the Alexandria database"}, "ground_state": {"method": "r²SCAN", "program": "dft", "energy_above_hull_meV_per_atom": 18, "magnetic_order": "none"}, "notes_on_the_results": {"notes": ["The gap of these bands, 1.57 eV, is well under HSE06's with spin–orbit coupling, 2.64, so a light band's mass is probably too light."], "on_the_method": {"known_error": "These bands' gap is far from HSE06's, which our tests don't cover, and a light band's mass can then be off by a factor of two or more."}}, "run_times": {"this_property": ["r²SCAN single point with band energies, 2 runs (12 atoms, 72 k-points): 16 s (bands at 84 k-points) and 26 s (bands at 72 k-points) on 4 vCPUs (AMD EPYC).", "r²SCAN single point with band energies, 4 runs (12 atoms, 72 k-points): from 16 s (bands at 150 k-points) to 30 s (bands at 320 k-points) on 16 vCPUs, summing to 93 s.", "BoltzTraP2, band interpolation and Boltzmann transport (12 atoms, 5 bands, 463 irreducible k-points): 21 s on 4 vCPUs (AMD EPYC).", "Together these used 29 vCPU-minutes."]}}